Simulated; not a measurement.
{"formula": "BaIrIn4", "space_group": "Pmma", "property": "Seebeck coefficient against doping and temperature", "of": {"carriers": "holes"}, "method": {"name": "Boltzmann equation at a constant relaxation time, on r²SCAN's bands with spin–orbit coupling", "program": "The DFT code and BoltzTraP2 26.3.1", "known_error": "In our tests on six undoped semimetals at 300 K, it had the wrong sign in four, and missed the measured coefficients by 9 to 177 μV/K. In later tests with the DFT code on ScAs and WSi₂, whose bands overlap by over 1 eV, it had the right signs, and missed their small coefficients by up to 7 μV/K. Our only test on a doped crystal whose bands overlap by over 0.1 eV in r²SCAN was Cu₃SbSe₄, which is really a semiconductor, and there it missed measured coefficients by up to 340 μV/K. Our checks add no k-points between the lines that a note describes, so a value can occasionally be off by several times what they show, above all where many bands cross near an edge, as in a supercell."}, "notes": ["Each mass is that of one parabolic band with as many holes and the same conductivity or Seebeck coefficient. Those are of the holes alone, and count the undoped crystal's own among them.", "The values without an axis are for grains of all orientations side by side.", "While one sign of carrier conducts, the coefficient depends on how the relaxation time changes with energy, and not on its length. The second set of values has scattering in proportion to the density of states, which in doped crystals missed measurements by more, nearly always falling short, and sometimes had the wrong sign. Among undoped semimetals it had the measured sign in CoSi, NbP, NbAs, TaAs and ScAs, but on r²SCAN's bands not in Fe₂VAl.", "Doping only moves the Fermi level in the static crystal's bands, which is crude at 10²¹ per cm³. Phonon drag and polarons are left out, and whether the crystal can be so doped or so heated isn't calculated."], "caution": "Some of these results are doubtful; see the notes after them.", "values": {"net_doping_per_cm3": [1e+18, 1e+19, 1e+20, 1e+21], "seebeck_coefficient_microvolt_per_K": {"300 K": [7, 7, 7, 6], "600 K": [13, 13, 13, 11], "900 K": [16, 16, 16, 13]}, "seebeck_coefficient_with_scattering_by_density_of_states_microvolt_per_K": {"300 K": [-9, -9, -10, -13], "600 K": [-16, -16, -16, -18], "900 K": [-19, -19, -20, -23]}, "seebeck_coefficient_by_axis_microvolt_per_K": {"a": {"300 K": [15, 15, 16, 18], "600 K": [28, 28, 28, 27], "900 K": [31, 31, 31, 29]}, "b": {"300 K": [3, 3, 3, 3], "600 K": [6, 6, 6, 5], "900 K": [10, 10, 9, 7]}, "c": {"300 K": [5, 5, 5, -1], "600 K": [11, 11, 10, 3], "900 K": [13, 13, 13, 7]}}, "conductivity_over_relaxation_time_1e18_per_ohm_m_s": {"300 K": [200, 200, 200, 210], "600 K": [200, 200, 200, 210], "900 K": [190, 190, 200, 210]}, "conductivity_over_relaxation_time_by_axis_1e18_per_ohm_m_s": {"a": {"300 K": [150, 150, 160, 190], "600 K": [160, 160, 160, 180], "900 K": [160, 160, 160, 180]}, "b": {"300 K": [290, 290, 300, 300], "600 K": [290, 290, 290, 300], "900 K": [290, 290, 290, 300]}, "c": {"300 K": [140, 140, 150, 150], "600 K": [140, 140, 140, 140], "900 K": [140, 140, 140, 140]}}, "undoped_seebeck_coefficient_microvolt_per_K": {"300 K": 7, "600 K": 13, "900 K": 16}, "undoped_seebeck_coefficient_with_scattering_by_density_of_states_microvolt_per_K": {"300 K": -9, "600 K": -15, "900 K": -19}, "undoped_seebeck_coefficient_by_axis_microvolt_per_K": {"a": {"300 K": 15, "600 K": 28, "900 K": 31}, "b": {"300 K": 3, "600 K": 6, "900 K": 10}, "c": {"300 K": 5, "600 K": 11, "900 K": 13}}, "undoped_conductivity_over_relaxation_time_1e18_per_ohm_m_s": {"300 K": 200, "600 K": 200, "900 K": 190}, "undoped_conductivity_over_relaxation_time_by_axis_1e18_per_ohm_m_s": {"a": {"300 K": 150, "600 K": 160, "900 K": 160}, "b": {"300 K": 290, "600 K": 290, "900 K": 290}, "c": {"300 K": 140, "600 K": 140, "900 K": 140}}, "undoped_carriers_of_each_sign_per_cm3": {"300 K": 3e+21, "600 K": 3e+21, "900 K": 3e+21}, "fermi_level_below_the_valence_band_top_eV": {"300 K": [1.22, 1.22, 1.23, 1.3], "600 K": [1.21, 1.21, 1.22, 1.29], "900 K": [1.2, 1.2, 1.21, 1.28]}, "conductivity_mass_in_electron_masses": {"300 K": [0.65, 0.65, 0.66, 0.72], "600 K": [0.66, 0.66, 0.67, 0.73], "900 K": [0.68, 0.68, 0.68, 0.75]}, "seebeck_mass_in_electron_masses": {"300 K": [0.71, 0.71, 0.71, 0.78], "600 K": [0.69, 0.69, 0.7, 0.73], "900 K": [0.63, 0.63, 0.64, 0.64]}, "highest_power_factor_over_relaxation_time_1e10_W_per_m_K2_s": {"300 K": null, "600 K": null, "900 K": 5.1}, "doping_at_that_power_factor_per_cm3": {"300 K": null, "600 K": null, "900 K": 1e+17}, "seebeck_coefficient_at_that_power_factor_microvolt_per_K": {"300 K": null, "600 K": null, "900 K": 16}, "overlap_of_these_bands_eV": 2.07}, "structure": {"cell": {"a": 8.705, "b": 4.416, "c": 8.006}, "sites": [["Ba", "2e", 0.25, 0, 0.395], ["Ir", "2e", 0.25, 0, 0.8191], ["In", "2a", 0, 0, 0], ["In", "2f", 0.25, 0.5, 0.0567], ["In", "4j", 0.0695, 0.5, 0.7055]], "relaxed_in": "r²SCAN", "starting_structure": "a measured one from the Crystallography Open Database"}, "ground_state": {"method": "r²SCAN", "program": "dft", "energy_above_hull_meV_per_atom": 2, "magnetic_order": "none"}, "notes_on_the_results": {"notes": ["The undoped crystal's own electrons and holes change the coefficient by 10 μV/K or more up to 10²⁰ per cm³ at 300 K, up to 10²¹ at 600 K and up to 10²¹ at 900 K, and the second set's often at heavier doping and lower temperature too. Those values hang on the overlap, and on giving electrons and holes the same relaxation time. HSE06 gives these bands no gap.", "The bands have an overlap of 2.07 eV, against an overlap of 2.12 eV without spin–orbit coupling. A narrow gap or an overlap can change much with the method, and these results with it.", "Within 0.3 eV of their top, the valence bands have maxima at Γ (one valley), at a point near k = (0.12, 0.07, 0) (4 valleys, 0.09 eV lower) and at Γ (one valley, 0.26 eV lower). Here k is in the reciprocal axes of the conventional cell. Valleys with a barrier of under 15 meV between them count as one. Where two bands cross, the interpolation can make the crossing look like a valley.", "The sums count the calculated bands' states within 1.2 eV of the band edges, with BoltzTraP2's limit on the Fermi function's argument (fd._FD_XMAX) set to 60. For the second set, our script finds the mean squared velocity at each energy in bins of 0.005 meV, on up to eight randomly shifted k-meshes.", "BoltzTraP2 interpolated the bands from 2,092 k-points that symmetry leaves distinct, and misses further points in and around the overlap by about 1 meV. The crystal's lattice planes lie up to 8.7 Å apart, so each k-point near a band edge was put on a line of 12 across the zone, at right angles to those planes. As a check, the sums were repeated with lines of half as many, and with a Fourier series that is smoother from one line to the next, and on a coarser mesh of the interpolated bands, each time with other random shifts. That changes the given tables of Seebeck coefficients and conductivities by 5% or less, with a coefficient's size taken as at least 86 μV/K and at most 500. Any that it changes by over 5%, or doesn't give, is null, as is an axis's coefficient wherever its conductivity is. So is any mass or power factor that rests on one, or itself changes by over 10%, or whose best doping isn't settled.", "If the real crystal has a gap, even HSE06 may leave it too narrow or closed, since the structure was relaxed without one, which can move the bonds that set it.", "The undoped values hang on the overlap, and the coefficient above all on the assumption that electrons and holes have the same relaxation time. At 300, 600 and 900 K the two sets disagree even in its sign, so the bands alone don't settle it.", "The highest power factor is sought among the dopings of 10¹⁷ to 10²¹ per cm³ that give the coefficient the carriers' own sign, and leave the Fermi level within 0.5 eV of the overlap. At 900 K it is still rising at one of those limits. At 900 K its coefficient is under 100 μV/K in size, so the carriers' own conduction of heat would leave a poor thermoelectric."]}, "run_times": {"this_property": ["r²SCAN+SOC single point with band energies, 12 runs (12 atoms, 168 k-points): from 43 s (bands at 36 k-points) to 4.7 min (bands at 230 k-points) on 16 vCPUs, summing to 24 min.", "BoltzTraP2, band interpolation and Boltzmann transport, 4 runs (12 atoms, 16 bands): from 30 s to 66 s (both of those: 2,092 irreducible k-points) on 4 vCPUs (AMD EPYC), summing to 3.3 min.", "BoltzTraP2, band interpolation and search for valleys (12 atoms, 16 bands, 720 irreducible k-points): 10 s on 4 vCPUs (AMD EPYC).", "Together these used 6.7 vCPU-hours."]}}